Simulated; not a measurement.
{"formula": "Mo2C", "space_group": "Pbcn", "property": "dilute substitutional solute", "of": {"solute": "Si"}, "method": {"name": "r²SCAN supercell, relaxed in a fixed cell and corrected for its strain", "program": "dft", "known_error": "In pure non-magnetic metals, plain r²SCAN missed 22 measured heats of solution by 0.13 eV on average and up to 0.5, 32 changes of volume by 0.6 Å³ and up to 3.8, with transition metals' the worst, and 18 bindings with a vacancy by 0.07 eV and up to 0.2, and all three heats at saturation were 0.3 to 0.7 eV too high; no compound was checked."}, "notes": ["One atom of Si took the place of one of Mo or C in a supercell of 48 atoms that repeats every 9.3 Å, and the atoms were relaxed in the fixed cell. Each of two unlike sites was calculated.", "No site between the atoms was calculated. Each relaxation kept its starting symmetry, so a lower form with less would have been missed. Zero-point motion and the entropy of vibrations are left out."], "structure": {"cell": {"a": 4.721, "b": 6.053, "c": 5.211}, "sites": [["Mo", "8d", 0.2456, 0.1223, 0.0797], ["C", "4c", 0, 0.3778, 0.25]], "relaxed_in": "r²SCAN", "starting_structure": "a calculated one from the Materials Project"}, "values": {"replaces": "Mo", "heat_of_solution_from_its_element_eV": 1.88, "chemical_potential_of_the_replaced_atom_for_that_heat_from_its_element_eV": -0.08, "heat_of_solution_at_saturation_eV": 2.95, "change_of_volume_Å3_per_solute_atom": -3.1}, "ground_state": {"method": "r²SCAN", "program": "dft", "energy_above_hull_meV_per_atom": 0, "magnetic_order": "none"}, "notes_on_the_results": {"notes": ["Its heat of solution on Mo is 1.88 eV, counted from Si (space group Fd-3m). That is for the growth of the host that favours the solute most, with a chemical potential, counted from the element at 0 K, of −0.08 eV for Mo, in equilibrium with solid MoC from the Materials Project. It would be 2.60 eV on C, in the growth that favours each. So those differences aren't site preferences. In a growth in which the host is poorest in Mo, the Si prefers the site of Mo to that of C by 0.88 eV. In a growth in which the host is poorest in C, the Si prefers the site of Mo to that of C by 0.64 eV. At saturation the heat on Mo is 2.95 eV, with chemical potentials, counted from the elements at 0 K, of −1.07 eV for Si and −0.08 eV for Mo, in equilibrium with solid MoC from the Materials Project and solid Mo₃Si from the Materials Project. The higher that is, the less dissolves.", "Relaxing moves the nearest atoms: 3 C by 0.11 Å inwards on average. By the cell's stress and the host's bulk modulus, each atom of Si would shrink the crystal by 3.1 Å³, or 25% of a mean atom's volume. For the fixed cell's strain, 0.01 eV has been taken off its energy there. No moment was put on the solute."]}, "run_times": {"this_property": ["Choice of a supercell: 1 s on 16 vCPUs (Intel Xeon).", "r²SCAN single point (12 atoms, 1,024 k-points): 49 s on 4 vCPUs (Intel Xeon Platinum 8259CL).", "r²SCAN single point, 6 runs: from 7 s (12 atoms, 1,024 k-points) to 2.8 min (48 atoms, 256 k-points) on 16 vCPUs (AMD EPYC), summing to 7.2 min.", "r²SCAN relaxation in a fixed cell, 4 runs (48 atoms, 3×3×3 k-mesh): from 29 s (4 steps) to 65 s (7 steps) on 16 vCPUs (AMD EPYC), summing to 3.0 min.", "Together these used 2.8 vCPU-hours.", "Its runs, timed or not, include those on the perfect crystal, but not any shared ones behind its elements' energies and its competing phases."]}}